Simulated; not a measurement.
{"formula": "BaCuSeF", "space_group": "P4/nmm", "property": "the gap, split-off energies, and Rashba and valley splittings of an insulator", "method": {"name": "a study of the band edges with spin–orbit coupling, starting from the crystal as relaxed in r²SCAN", "program": "dft", "settings": {"functional": "r2SCAN"}, "run_in": "r²SCAN with spin–orbit coupling", "as_run": ["The DFT code calculated the crystal again in r²SCAN with spin–orbit coupling, self-consistently and with no atom moved."], "in_general": "The DFT code finds the band edges self-consistently with spin–orbit coupling, on the ground state's structure. A Rashba or other linear coefficient is half the slope at which the spins' branches part, from where time reversal joins them. In r²SCAN, split-off energies lie typically 5% under the measurements in Carrier and Wei (arXiv:cond-mat/0403409). One giant Rashba splitting matches Sakano's photoemission (arXiv:1205.3005). The gaps are too narrow. The DFT code gives the levels and spins. Our own scripts take their differences and slopes, and take the crystal field out of a split-off energy by Hopfield's model."}, "notes": ["The DFT code calculated the crystal again in r²SCAN with spin–orbit coupling, self-consistently and with no atom moved.", "The crystal has an inversion, which with time reversal keeps every level twofold, so no band's spins are split."], "structure": {"origin_choice": 2, "cell": {"a": 4.221, "c": 9.17}, "sites": [["Ba", "2c", 0.25, 0.25, 0.3288], ["Cu", "2a", 0.75, 0.25, 0], ["Se", "2c", 0.25, 0.25, 0.8483], ["F", "2b", 0.75, 0.25, 0.5]], "relaxed_in": "r²SCAN", "starting_structure": "a calculated one from the Materials Project"}, "values": {"band_gap_with_spin–orbit_coupling_in_r²SCAN_in_eV": 1.68, "split-off_energy_of_the_valence_edge_in_r²SCAN_in_eV": null, "spin_splitting_at_the_valence_edge_in_r²SCAN_in_meV": 0, "linear_coefficient_of_the_valence_edge's_spin_splitting_in_r²SCAN_in_eV_Å": 0, "share_of_Rashba's_pattern_in_the_valence_edge's_spins_in_r²SCAN_in_%": 0, "share_of_the_valence_edge's_spins_on_one_axis_in_r²SCAN_in_%": null, "overall_share_of_the_valence_edge's_spins_on_one_axis_in_r²SCAN_in_%": null, "split-off_energy_of_the_conduction_edge_in_r²SCAN_in_eV": null, "spin_splitting_at_the_conduction_edge_in_r²SCAN_in_meV": 0, "linear_coefficient_of_the_conduction_edge's_spin_splitting_in_r²SCAN_in_eV_Å": 0, "share_of_Rashba's_pattern_in_the_conduction_edge's_spins_in_r²SCAN_in_%": 0, "share_of_the_conduction_edge's_spins_on_one_axis_in_r²SCAN_in_%": null, "overall_share_of_the_conduction_edge's_spins_on_one_axis_in_r²SCAN_in_%": null, "valley_splitting_of_the_valence_edge_in_r²SCAN_in_meV": 0}, "notes_on_the_results": {"notes": ["Band gap with the coupling: 1.68 eV, direct, at Γ, against 1.73 eV without it.", "Without the coupling, neither edge is a threefold level that lies clear of the other bands, so no split-off energy is given."]}, "run_times": {"this_calculation": ["r²SCAN+SOC single point with band energies (8 atoms, 64 k-points, with a search for the band edges over many further k-points): 9 s on 16 vCPUs (AMD EPYC)."]}}